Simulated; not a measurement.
{"formula": "GdRh2", "space_group": "Fd-3m", "property": "relaxed structure and ground state", "method": {"name": "optB88-vdW", "program": "VASP 6.6.1", "in_general": "The crystal is relaxed with density functional theory in VASP, a plane-wave PAW code, using optB88-vdW, a nonlocal van der Waals functional, with spin. DFT starts from a learned potential's guess (PET-MAD or PET-OMat) where that lies near the starting structure, and from the starting structure too where the guess goes far. A few collinear magnetic orders are tried wherever a moment survives, and the relaxation keeps the starting symmetry unless such an order lowers it. All this is at 0 K, for perfectly ordered crystals, without zero-point energy, spin–orbit coupling or a Hubbard U. VASP gives the energies, forces and stresses, and our own optimiser moves the atoms and the cell, with the stress corrected for the finite cutoff."}, "caution": "Some of these results are doubtful; see the notes after them.", "values": {"volume_Å3_per_atom": 18.01, "density_g_per_cm3": 11.16, "formation_energy_eV_per_atom": -0.758, "band_gap_eV": 0.0, "magnetic_order": "ferromagnetic", "net_spin_moment_μB_per_formula_unit": 6.97, "largest_atomic_spin_moment_μB": 6.97}, "structure": {"origin_choice": 2, "cell": {"a": 7.56}, "sites": [["Gd", "8a", 0.125, 0.125, 0.125], ["Rh", "16d", 0.5, 0.5, 0.5]], "relaxed_in": "optB88-vdW", "starting_structure": "a calculated one from the Materials Project", "before_relaxation": {"space_group": "Fd-3m", "origin_choice": 2, "cell": {"a": 7.531}, "sites": [["Gd", "8a", 0.125, 0.125, 0.125], ["Rh", "16d", 0.5, 0.5, 0.5]]}}, "notes_on_the_results": {"notes": ["Relaxed GdRh₂: space group Fd-3m, 6 atoms in the primitive cell, 18.01 Å³ per atom, 11.16 g/cm³", "Neighbours: Gd has 12 Rh at 3.13 Å and 4 Gd at 3.27 Å. Rh has 6 Rh at 2.67 Å and 6 Gd at 3.13 Å [icosahedron].", "Formation energy: −0.758 eV per atom, from hcp Gd (space group P6_3/mmc, antiferromagnetic in optB88-vdW, unlike the real metal) and fcc Rh (space group Fm-3m).", "Magnetism: undecided, since the lowest states are too close to rank with confidence. One has opposed spins and no net moment, and the results here are for another, which is ferromagnetic, with a net moment of 6.97 μB per formula unit (μ₀M = 1.505 T). The moments within atomic spheres, whose radii are about 0.4 of each atom's shortest bond and so grow with it, are Gd 6.97, Rh −0.05 μB.", "This is the lowest state found from five collinear starts. On the structure relaxed from parallel spins, rougher runs with fewer k-points give the states these energies in meV per Gd, by the share of Gd–Gd pairs that are opposed: parallel, 0; 3/4 at 3.27 Å, +3.3; half at 3.27 Å, +4.3; 1/4 at 3.27 Å, +4.4; all at 3.27 Å, +6.3. With the full k-points, and relaxed only where that promised a gain, the best other state lies 3.3 meV per Gd higher.", "Band gap (optB88-vdW): none, so it is a metal. The density of states at the Fermi level, averaged over about 0.1 eV, is 0.53 per eV per atom. Its spin polarisation is 4%, in favour of the minority spin."]}, "run_times": {"this_calculation": ["VASP, optB88-vdW single point, 9 runs (spin-polarised): from 78 s (6 atoms, 4×4×4 k-mesh, light settings) to 14 min (12 atoms, 256 k-points) on 16 vCPUs, summing to 49 min.", "The learned potential PET-OMat, finite-difference Hessian to precondition DFT's relaxation (6 atoms): 11 s on 4 vCPUs (AMD EPYC).", "VASP, optB88-vdW relaxation (6 atoms, 6×6×6 k-mesh, spin-polarised, 2 steps): 11 min on 16 vCPUs (AMD EPYC).", "VASP, optB88-vdW single point with band energies (6 atoms, 8×8×8 k-mesh, bands at 45 k-points, spin-polarised): 3.1 min on 16 vCPUs (Intel Xeon).", "Together these used 17 vCPU-hours."]}}